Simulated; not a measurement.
{"material": "amorphous SiO₂/largely crystalline HfO₂ with an oxide layer of 75% Mo and 25% P", "family": "dipole layers between amorphous silica and largely crystalline hafnia", "design": {"dopant": "Mo", "codopant": "P", "share": 25}, "added_cations_1e14_per_cm2": {"Mo": 5.44, "P": 1.81}, "method": "Learned potentials made this structure. NEP89 quenched the two films, and PET-MAD relaxed them, and then, with every mass set to 25 u, melted the middle of the stack at 5000 K, held it at 3200 K for 4.5 ps, cooled it to 1400 K in 9 ps and then to 100 K, and relaxed it. r²SCAN at 500 eV (PAW, Γ point, dipole correction) then relaxed it for up to 12 steps, towards 0.12 eV/Å. Atoms tagged 0 stayed where the potentials put them, and those tagged 2 moved as one body. The undoped stacks' and crystalline oxides' values were calculated beforehand in the DFT code, with the same PAW files. A threshold shift is the vacuum step of a blank, which is the same stack with a layer of HfO₂, less this stack's. In trials with P alone, no chain of bonds joined the silica to the hafnia in 3 of 16 cells. The shift of such a cell is that of two separate faces with the oxide between them, and not of a bonded gate stack.", "check_against_measurements": "This method missed its check: for six elements, differences between mean shifts were 0.32 V off, where 0.25 was allowed and predicting no change gives 0.44. That supports a large change's direction, and not its size. The other quantities are unchecked. No measured shift was compared for Mo. No measured shift was compared for P.", "limits": "There is no silicon channel, gate metal or fixed charge, and the layer was put at the interface by hand. The potentials have no explicit long-range electrostatics. PET-MAD's energies favour large dipoles more than r²SCAN's do, so it probably exaggerates differences between layers. The slab's free faces can set its gap. The melt's height is fixed by an assumed volume for each oxide, which the added thickness mostly repeats.", "note": "This is one small glass. Its step scatters from glass to glass by 0.6 to 1.2 V, depending on the layer, so only the mean of many is a prediction. A state's shares are as the DFT code divides it among the atoms, and another division would give other shares.", "zero_of_the_shifts": "The blank only adds HfO₂ to HfO₂, which should shift nothing, yet its vacuum step lies 0.26 ± 0.05 V from that of the stack with no layer, for an unknown cause. So the zero of these shifts is unsure by about that much, and those from the blank were mostly more negative than the measured ones. This layer's mean shift is negative from the blank and positive from the stack with no layer, so the calculation doesn't show which way it moves a threshold.", "r2SCAN": {"vacuum_step_hafnia_less_silica_eV": -1.601, "slab_gap_eV": 2.216, "highest_filled_state_shares": {"O": 0.95, "Si": 0.0, "Hf": 0.05, "P": 0.0, "Mo": 0.0}, "lowest_empty_state_shares": {"O": 0.37, "Si": 0.0, "Hf": 0.01, "P": 0.01, "Mo": 0.61}, "threshold_shift_V": -0.089, "largest_force_left_eV_per_angstrom": 0.109, "dopants": {"Mo": {"effective_coordination_number": 4.11, "oxygen_bond_angstrom": 1.807, "share_of_its_oxygens_on_Si": 0.08, "share_of_its_oxygens_on_Hf": 0.38}, "P": {"effective_coordination_number": 3.87, "oxygen_bond_angstrom": 1.535, "share_of_its_oxygens_on_Si": 0.0, "share_of_its_oxygens_on_Hf": 0.12}}, "Si_O_Si_bridges": 47, "oxygens_on_one_Si": 2, "O_O_bonds": 0}, "structure_from_the_learned_potentials": {"cell_angstrom": [10.5, 10.5, 31.0], "elements": "O O O O O O O O O Si O O Si Si O Si Si Si O O O O O O O Si O O O O O Si O O O O O O O O O O Si Si Si O Si O O O Si O O O Si Si O O Si Si Si O Si O Si Si O O Si O Si Si O Hf O O O O O O O Hf Hf O O O Hf Hf O Hf O O O Hf Hf O Hf O O O Hf O O O O O O Hf O O O O Hf O O Hf O Hf Hf O O O O Hf O Hf O O O O O Hf O Hf Hf O Hf Hf O Hf O Hf O O O P O O O O O O Mo Mo Mo P O Mo Mo O O O O O O O O O Mo O O O O O O", "tags": "1001000100101011101011011101100011011110001100100000001011101111101100002221211212211121211222111111121212112122211111221221121112222212212221221111111111111111111111111111111", "positions_angstrom": [[2.185, 2.332, 10.492], [7.977, 2.748, 7.054], [0.426, 9.484, 7.636], [3.618, 6.738, 17.29], [2.584, 2.646, 5.926], [4.185, 0.449, 6.387], [9.515, 9.741, 5.449], [1.535, 5.577, 10.035], [2.039, 4.202, 7.952], [7.746, 1.691, 8.249], [0.441, 9.771, 12.22], [6.371, 1.012, 7.792], [3.192, 1.795, 9.348], [0.568, 9.525, 6.009], [5.759, 4.388, 13.5], [5.112, 4.463, 9.545], [1.354, 5.581, 11.654], [9.56, 9.828, 8.424], [6.212, 10.256, 10.642], [1.297, 8.131, 5.512], [8.576, 6.261, 10.212], [3.87, 0.44, 9.907], [8.597, 4.931, 5.812], [8.864, 8.178, 12.063], [7.485, 1.99, 9.849], [2.408, 2.626, 12.078], [0.085, 3.268, 6.424], [7.467, 6.012, 12.47], [5.295, 4.883, 11.096], [8.351, 9.051, 7.668], [9.152, 0.88, 8.254], [5.559, 10.349, 7.045], [3.957, 2.777, 12.468], [10.315, 5.958, 12.101], [2.138, 6.81, 7.688], [3.094, 9.228, 12.58], [9.749, 9.379, 9.938], [6.418, 1.965, 12.276], [1.683, 4.093, 12.301], [9.245, 4.48, 8.396], [2.243, 1.184, 8.078], [7.773, 6.522, 7.763], [8.825, 6.588, 11.769], [3.682, 7.806, 11.982], [9.147, 3.828, 6.888], [1.614, 5.299, 5.629], [5.383, 2.818, 13.225], [8.038, 7.598, 5.426], [1.598, 0.23, 5.676], [6.657, 4.666, 9.023], [1.607, 3.85, 6.434], [4.051, 5.562, 8.946], [10.165, 6.702, 6.792], [6.602, 9.758, 5.905], [7.126, 1.028, 11.141], [1.216, 6.734, 6.353], [1.945, 1.268, 12.895], [4.934, 6.959, 12.651], [4.898, 9.691, 9.848], [2.69, 1.112, 6.509], [5.874, 5.621, 12.434], [2.419, 6.76, 12.068], [9.494, 9.573, 11.525], [4.28, 8.346, 10.543], [1.799, 10.135, 13.018], [8.066, 5.465, 8.944], [4.4, 2.979, 9.23], [8.485, 0.329, 11.715], [8.619, 6.443, 6.39], [5.19, 9.317, 8.277], [2.451, 5.576, 8.7], [8.099, 9.102, 6.056], [5.536, 3.992, 23.756], [4.067, 7.493, 25.144], [2.771, 2.246, 25.519], [0.603, 9.406, 17.907], [5.213, 9.243, 25.569], [4.658, 2.325, 17.997], [6.523, 0.859, 16.865], [8.066, 3.994, 23.566], [6.963, 2.291, 21.697], [6.653, 5.743, 24.047], [1.402, 2.246, 24.044], [4.219, 2.134, 21.646], [9.528, 5.82, 21.643], [1.618, 0.537, 19.982], [1.404, 9.245, 24.041], [0.57, 5.641, 20.178], [10.465, 2.243, 25.57], [3.069, 0.446, 21.464], [9.022, 1.577, 14.308], [2.772, 9.248, 25.516], [2.77, 5.749, 25.518], [4.067, 0.493, 25.146], [8.398, 4.031, 21.4], [4.421, 0.34, 19.884], [3.261, 3.943, 21.529], [1.882, 3.997, 20.091], [9.859, 3.99, 19.934], [6.977, 0.253, 19.869], [5.591, 9.167, 20.25], [2.817, 7.495, 23.559], [1.643, 9.246, 21.84], [5.212, 5.742, 25.569], [0.988, 2.78, 18.047], [8.021, 5.746, 25.523], [9.512, 2.21, 21.68], [5.527, 2.068, 19.949], [0.286, 3.995, 23.757], [6.933, 5.736, 21.952], [0.288, 7.495, 23.756], [10.465, 9.244, 25.569], [9.318, 7.494, 25.149], [8.279, 9.839, 17.806], [1.705, 2.226, 21.932], [5.63, 5.821, 20.299], [6.956, 9.263, 21.933], [0.57, 9.323, 19.963], [4.066, 3.992, 25.147], [8.067, 0.494, 23.564], [9.531, 0.909, 19.515], [8.023, 2.246, 25.524], [8.068, 7.493, 23.565], [0.535, 2.349, 20.251], [4.176, 5.771, 21.786], [6.654, 2.245, 24.049], [6.971, 7.54, 19.994], [4.191, 9.198, 21.764], [7.504, 4.913, 19.73], [2.816, 0.495, 23.56], [5.539, 0.495, 23.757], [9.319, 0.493, 25.148], [0.288, 0.494, 23.753], [1.402, 5.746, 24.043], [3.004, 7.488, 21.463], [5.213, 2.243, 25.574], [6.655, 9.244, 24.046], [8.268, 0.565, 21.419], [5.541, 7.493, 23.756], [9.317, 3.994, 25.15], [8.022, 9.247, 25.522], [8.318, 7.472, 21.46], [2.814, 3.995, 23.562], [10.464, 5.745, 25.571], [1.466, 5.463, 17.878], [2.237, 6.337, 16.807], [7.493, 7.365, 17.122], [5.239, 2.169, 14.712], [2.267, 5.26, 15.692], [1.662, 5.797, 21.899], [5.435, 7.713, 15.47], [5.971, 5.844, 18.12], [8.069, 6.072, 18.285], [4.918, 1.475, 16.446], [0.614, 9.329, 16.097], [9.793, 1.806, 15.515], [9.433, 6.866, 19.309], [1.524, 3.633, 16.637], [5.516, 7.464, 17.128], [0.326, 0.752, 15.985], [8.911, 5.031, 17.267], [9.635, 8.798, 15.578], [0.173, 3.16, 15.447], [3.886, 0.137, 16.352], [7.234, 2.459, 18.892], [2.852, 2.712, 16.142], [8.973, 2.048, 16.84], [4.824, 3.989, 20.107], [8.143, 0.994, 18.157], [1.522, 7.524, 19.942], [1.64, 9.645, 14.571], [9.421, 9.219, 21.122], [5.448, 8.957, 18.035], [1.469, 7.545, 16.31], [4.406, 7.453, 19.951]]}, "structure_after_r2SCAN": {"cell_angstrom": [10.5, 10.5, 31.0], "elements": "O O O O O O O O O Si O O Si Si O Si Si Si O O O O O O O Si O O O O O Si O O O O O O O O O O Si Si Si O Si O O O Si O O O Si Si O O Si Si Si O Si O Si Si O O Si O Si Si O Hf O O O O O O O Hf Hf O O O Hf Hf O Hf O O O Hf Hf O Hf O O O Hf O O O O O O Hf O O O O Hf O O Hf O Hf Hf O O O O Hf O Hf O O O O O Hf O Hf Hf O Hf Hf O Hf O Hf O O O P O O O O O O Mo Mo Mo P O Mo Mo O O O O O O O O O Mo O O O O O O", "tags": "1001000100101011101011011101100011011110001100100000001011101111101100002221211212211121211222111111121212112122211111221221121112222212212221221111111111111111111111111111111", "positions_angstrom": [[2.151, 2.374, 10.427], [7.977, 2.748, 7.054], [0.426, 9.484, 7.636], [3.154, 7.462, 17.214], [2.584, 2.646, 5.926], [4.185, 0.449, 6.387], [9.515, 9.741, 5.449], [1.535, 5.595, 10.031], [2.039, 4.202, 7.952], [7.746, 1.691, 8.249], [0.426, 9.816, 12.233], [6.371, 1.012, 7.792], [3.195, 1.813, 9.33], [0.568, 9.525, 6.009], [5.749, 4.415, 13.462], [5.115, 4.475, 9.537], [1.346, 5.614, 11.643], [9.56, 9.828, 8.424], [6.22, 10.259, 10.63], [1.297, 8.131, 5.512], [8.569, 6.271, 10.211], [3.875, 0.466, 9.91], [8.597, 4.931, 5.812], [8.866, 8.199, 12.062], [7.486, 1.994, 9.847], [2.387, 2.68, 12.002], [0.085, 3.268, 6.424], [7.465, 6.05, 12.474], [5.31, 4.938, 11.076], [8.351, 9.051, 7.668], [9.152, 0.88, 8.254], [5.559, 10.349, 7.045], [3.951, 2.861, 12.305], [10.312, 5.991, 12.094], [2.138, 6.81, 7.688], [3.062, 9.24, 12.606], [9.745, 9.393, 9.944], [6.385, 1.973, 12.249], [1.659, 4.126, 12.286], [9.245, 4.48, 8.396], [2.243, 1.184, 8.078], [7.773, 6.522, 7.763], [8.824, 6.612, 11.762], [3.672, 7.833, 11.993], [9.147, 3.828, 6.888], [1.614, 5.299, 5.629], [5.341, 2.874, 13.115], [8.038, 7.598, 5.426], [1.598, 0.23, 5.676], [6.657, 4.666, 9.023], [1.607, 3.85, 6.434], [4.051, 5.562, 8.946], [10.165, 6.702, 6.792], [6.602, 9.758, 5.905], [7.122, 1.035, 11.133], [1.216, 6.734, 6.353], [1.963, 1.325, 12.822], [4.929, 6.991, 12.663], [4.895, 9.708, 9.844], [2.69, 1.112, 6.509], [5.876, 5.666, 12.416], [2.418, 6.779, 12.064], [9.486, 9.596, 11.526], [4.268, 8.381, 10.561], [1.799, 10.206, 12.992], [8.066, 5.465, 8.944], [4.408, 2.989, 9.227], [8.472, 0.345, 11.742], [8.619, 6.443, 6.39], [5.19, 9.317, 8.277], [2.451, 5.576, 8.7], [8.099, 9.102, 6.056], [5.215, 4.636, 23.577], [3.745, 8.137, 24.964], [2.45, 2.89, 25.34], [0.399, 10.067, 17.697], [4.892, 9.886, 25.39], [4.597, 3.037, 17.807], [6.308, 1.307, 16.841], [7.745, 4.638, 23.387], [6.642, 2.914, 21.544], [6.332, 6.386, 23.868], [1.081, 2.89, 23.865], [3.922, 2.793, 21.512], [9.183, 6.472, 21.38], [1.383, 1.186, 19.794], [1.082, 9.888, 23.862], [0.24, 6.261, 19.949], [10.143, 2.886, 25.391], [2.784, 1.104, 21.295], [8.72, 2.286, 14.196], [2.45, 9.891, 25.337], [2.449, 6.393, 25.338], [3.745, 1.136, 24.967], [8.083, 4.656, 21.193], [4.19, 1.034, 19.744], [2.93, 4.587, 21.359], [1.562, 4.628, 19.925], [9.545, 4.593, 19.736], [6.712, 0.811, 19.7], [5.268, 9.79, 20.094], [2.495, 8.138, 23.38], [1.308, 9.911, 21.652], [4.89, 6.386, 25.39], [0.832, 3.277, 17.892], [7.7, 6.389, 25.344], [9.189, 2.856, 21.515], [5.298, 2.743, 19.855], [-0.035, 4.639, 23.578], [6.601, 6.369, 21.773], [-0.034, 8.139, 23.577], [10.144, 9.888, 25.39], [8.996, 8.138, 24.97], [8.138, 10.258, 17.91], [1.391, 2.861, 21.758], [5.28, 6.463, 20.132], [6.626, 9.887, 21.764], [0.231, 10.043, 19.78], [3.744, 4.636, 24.968], [7.745, 1.138, 23.385], [9.324, 1.402, 19.453], [7.701, 2.89, 25.345], [7.747, 8.137, 23.386], [0.222, 2.958, 20.08], [3.832, 6.42, 21.606], [6.332, 2.888, 23.87], [6.638, 8.149, 19.821], [3.852, 9.838, 21.584], [7.124, 5.496, 19.533], [2.495, 1.139, 23.381], [5.217, 1.138, 23.578], [8.998, 1.137, 24.968], [-0.034, 1.138, 23.574], [1.08, 6.39, 23.864], [2.628, 8.135, 21.268], [4.892, 2.887, 25.394], [6.333, 9.888, 23.867], [8.003, 1.168, 21.239], [5.219, 8.137, 23.577], [8.995, 4.638, 24.971], [7.701, 9.891, 25.343], [7.958, 8.104, 21.307], [2.492, 4.638, 23.383], [10.142, 6.388, 25.392], [1.138, 5.931, 17.731], [1.858, 6.89, 16.697], [7.058, 7.911, 16.869], [5.036, 2.227, 14.588], [2.074, 5.799, 15.602], [1.318, 6.441, 21.707], [4.885, 8.355, 15.357], [5.528, 6.44, 17.959], [7.665, 6.576, 18.027], [4.644, 1.969, 16.394], [0.343, 9.844, 15.918], [9.607, 2.334, 15.347], [9.093, 7.313, 18.908], [1.376, 4.138, 16.493], [5.141, 8.086, 16.997], [0.209, 1.267, 15.527], [8.335, 5.458, 16.976], [9.32, 9.463, 15.367], [-0.017, 3.7, 15.356], [3.547, 0.714, 16.583], [7.123, 2.972, 18.851], [2.739, 3.239, 15.98], [8.878, 2.364, 16.738], [4.5, 4.615, 19.946], [7.818, 1.434, 18.003], [1.12, 8.177, 19.75], [1.644, 9.887, 14.589], [9.106, 9.791, 20.981], [5.124, 9.581, 17.904], [0.876, 7.934, 16.213], [4.05, 8.1, 19.783]]}, "run_times": ["melt and quench of 2 cells with the learned potential PET-MAD, 64 runs (175 atoms): 2,249 to 5,786 s each on 4 vCPUs (AMD EPYC, Intel Xeon).", "r²SCAN relaxation, 127 runs (175 atoms): 171 to 1,363 s each on 16 vCPUs (AMD EPYC, Intel Xeon).", "HSE06 single point, 3 runs (175 atoms): 626 to 751 s each on 16 vCPUs (AMD EPYC).", "r²SCAN relaxation (175 atoms): 1,046 s on 16 vCPUs (Intel Xeon)."]}